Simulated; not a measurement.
{"formula": "Cs3Re3S4I4", "space_group": "Fm-3m", "property": "phonon spectrum", "method": {"name": "harmonic phonons by finite displacements in r²SCAN+rVV10", "program": "The DFT code for the forces and phonopy 4.13 for the interpolation, with our own scripts for the force constants and sums", "known_error": "In our tests of r²SCAN on insulators without moments, the highest optical frequency at Γ, without any longitudinal shift, was typically 1.3% from the measured one (91 crystals) and the entropy at 298 K 1.2% (62), with nine in ten within about 6 and 4%, but one soft polar mode was 30% too low."}, "notes": ["The force constants are from frozen waves at 2 distinct wavevectors, on a superlattice that is at least 15 Å across.", "The LO–TO splitting is from Born charges and ε∞ found by perturbation theory with r²SCAN.", "The sums over the modes are given whether or not the crystal survives to each temperature, and leave out anharmonicity and thermal expansion.", "An instability between the calculated wavevectors could be missed, as could a weak one to a uniform strain.", "The Debye temperature is that of a Debye spectrum with the same mean frequency, and can lie far from the usual one, which rests on the sound waves.", "The dispersion's lines are in the reciprocal axes of the conventional cell, and run from Γ up to the wave that doubles the primitive cell. A point with * is interpolated, which is least sure for the lowest branches, and can make a real mode imaginary. At ζ = 0 the longitudinal modes have their shift for that direction.", "The values leave out spin–orbit coupling.", "The remaining notes are on the crystal's structure and ground state.", "The gap in r²SCAN+rVV10 is typically 20 to 30% too narrow, by our tests.", "With spin–orbit coupling a gap in r²SCAN+rVV10 is usually too narrow, so it needn't be nearer the real one than the gap without."], "caution": "The crystal's structure or ground state is in some doubt; see the notes after the results.", "values": {"has_imaginary_modes": false, "highest_frequency_cm-1": 422, "optical_frequencies_at_gamma_cm-1": [33, 33, 33, 36, 36, 36, 37, 37, 37, 45, 45, 45, 46, 46, 54, 54, 54, 56, 56, 56, 60, 60, 60, 60, 60, 60, 61, 62, 62, 62, 63, 63, 63, 68, 68, 68, 92, 92, 92, 105, 105, 120, 129, 129, 129, 187, 187, 187, 202, 202, 218, 218, 218, 243, 243, 243, 260, 260, 277, 279, 279, 279, 284, 284, 284, 286, 286, 286, 293, 293, 310, 310, 310, 392, 393, 393, 393, 402, 402, 402, 422], "frequencies_at_zone_boundary_cm-1": {"X": [17, 17, 21, 21, 31, 31, 35, 36, 36, 39, 39, 41, 46, 48, 51, 51, 51, 51, 52, 56, 56, 56, 56, 56, 57, 57, 60, 61, 61, 61, 61, 62, 62, 62, 65, 65, 66, 66, 72, 93, 93, 93, 105, 109, 118, 128, 128, 128, 187, 187, 187, 202, 204, 218, 218, 218, 244, 244, 244, 260, 260, 277, 279, 279, 279, 284, 284, 284, 286, 286, 286, 293, 293, 310, 310, 310, 392, 393, 393, 393, 402, 402, 404, 422]}, "dispersion_cm-1": {"(ζ, 0, 0)": {"ζ = 0": [0, 0, 0, 33, 33, 33, 36, 36, 36, 37, 37, 37, 45, 45, 45, 45, 45, 54, 54, 54, 56, 56, 56, 60, 60, 60, 60, 60, 61, 62, 62, 62, 63, 63, 63, 64, 68, 68, 78, 92, 92, 92, 105, 105, 120, 129, 129, 130, 187, 187, 187, 202, 202, 218, 218, 218, 243, 243, 244, 260, 260, 277, 279, 279, 279, 284, 284, 284, 286, 286, 286, 293, 293, 310, 310, 310, 392, 393, 393, 393, 402, 402, 403, 422], "ζ = 1/2*": [12, 12, 20, 26, 26, 33, 36, 36, 37, 39, 39, 40, 43, 47, 47, 47, 47, 53, 53, 55, 55, 55, 56, 58, 58, 59, 60, 60, 61, 62, 62, 63, 63, 63, 64, 64, 68, 68, 75, 93, 93, 93, 105, 107, 119, 129, 129, 129, 187, 187, 187, 202, 203, 218, 218, 218, 243, 243, 244, 260, 260, 277, 279, 279, 279, 284, 284, 284, 286, 286, 286, 293, 293, 310, 310, 310, 392, 393, 393, 393, 402, 402, 403, 422], "ζ = 1": [17, 17, 21, 21, 31, 31, 35, 36, 36, 39, 39, 41, 46, 48, 51, 51, 51, 51, 52, 56, 56, 56, 56, 56, 57, 57, 60, 61, 61, 61, 61, 62, 62, 62, 65, 65, 66, 66, 72, 93, 93, 93, 105, 109, 118, 128, 128, 128, 187, 187, 187, 202, 204, 218, 218, 218, 244, 244, 244, 260, 260, 277, 279, 279, 279, 284, 284, 284, 286, 286, 286, 293, 293, 310, 310, 310, 392, 393, 393, 393, 402, 402, 404, 422]}, "(ζ, ζ, 0)": {"ζ = 0": [0, 0, 0, 33, 33, 33, 36, 36, 36, 37, 37, 37, 45, 45, 45, 45, 45, 54, 54, 54, 56, 56, 56, 60, 60, 60, 60, 60, 61, 62, 62, 62, 63, 63, 63, 64, 68, 68, 78, 92, 92, 92, 105, 105, 120, 129, 129, 130, 187, 187, 187, 202, 202, 218, 218, 218, 243, 243, 244, 260, 260, 277, 279, 279, 279, 284, 284, 284, 286, 286, 286, 293, 293, 310, 310, 310, 392, 393, 393, 393, 402, 402, 403, 422], "ζ = 1/2*": [17, 17, 23, 24, 26, 27, 36, 37, 40, 40, 42, 42, 43, 45, 46, 47, 48, 52, 53, 55, 55, 55, 56, 58, 58, 58, 59, 61, 61, 62, 62, 62, 63, 64, 65, 65, 67, 67, 74, 93, 93, 93, 106, 107, 119, 127, 128, 130, 187, 187, 187, 202, 203, 218, 218, 218, 243, 244, 244, 260, 260, 277, 279, 279, 279, 284, 284, 284, 286, 286, 286, 293, 293, 310, 310, 310, 392, 393, 393, 393, 402, 403, 403, 422], "ζ = 1": [17, 17, 21, 21, 31, 31, 35, 36, 36, 39, 39, 41, 46, 48, 51, 51, 51, 51, 52, 56, 56, 56, 56, 56, 57, 57, 60, 61, 61, 61, 61, 62, 62, 62, 65, 65, 66, 66, 72, 93, 93, 93, 105, 109, 118, 128, 128, 128, 187, 187, 187, 202, 204, 218, 218, 218, 244, 244, 244, 260, 260, 277, 279, 279, 279, 284, 284, 284, 286, 286, 286, 293, 293, 310, 310, 310, 392, 393, 393, 393, 402, 402, 404, 422]}, "(ζ, ζ, ζ)": {"ζ = 0": [0, 0, 0, 33, 33, 33, 36, 36, 36, 37, 37, 37, 45, 45, 45, 45, 45, 54, 54, 54, 56, 56, 56, 60, 60, 60, 60, 60, 61, 62, 62, 62, 63, 63, 63, 64, 68, 68, 78, 92, 92, 92, 105, 105, 120, 129, 129, 130, 187, 187, 187, 202, 202, 218, 218, 218, 243, 243, 244, 260, 260, 277, 279, 279, 279, 284, 284, 284, 286, 286, 286, 293, 293, 310, 310, 310, 392, 393, 393, 393, 402, 402, 403, 422], "ζ = 1/4*": [11, 11, 18, 28, 30, 30, 36, 36, 39, 39, 39, 42, 44, 44, 45, 47, 47, 52, 55, 55, 55, 56, 56, 57, 59, 59, 60, 60, 62, 62, 63, 63, 63, 63, 63, 64, 67, 67, 76, 93, 93, 93, 106, 106, 119, 128, 128, 130, 187, 187, 187, 202, 202, 218, 218, 218, 243, 243, 244, 260, 260, 277, 279, 279, 279, 284, 284, 284, 286, 286, 286, 293, 293, 310, 310, 310, 392, 393, 393, 393, 402, 402, 403, 422], "ζ = 1/2*": [17, 17, 25, 25, 25, 26, 37, 37, 41, 41, 41, 42, 42, 44, 47, 48, 49, 49, 53, 54, 54, 56, 57, 57, 58, 58, 59, 59, 62, 62, 62, 62, 64, 65, 65, 65, 67, 67, 74, 93, 93, 93, 106, 106, 119, 127, 127, 131, 187, 187, 187, 202, 202, 218, 218, 218, 243, 243, 245, 260, 260, 277, 279, 279, 279, 284, 284, 284, 286, 286, 286, 293, 293, 310, 310, 310, 392, 393, 393, 393, 402, 402, 404, 422]}}, "density_of_states": {"bin_width_cm-1": 25, "percent_of_modes": [5, 16, 26, 4, 4, 4, 0, 4, 6, 4, 2, 14, 4, 0, 0, 5, 5]}, "mean_frequency_cm-1": 159, "mean_frequency_by_element_cm-1": {"Cs": 51, "Re": 202, "S": 296, "I": 69}, "debye_temperature_of_the_mean_frequency_K": 305, "widest_gap_cm-1": 82, "branch_groups": [{"branches": 39, "range_cm-1": [0, 78], "kinetic_energy_percent": {"Cs": 46, "I": 45}}, {"branches": 3, "range_cm-1": [92, 93], "kinetic_energy_percent": {"Re": 46, "I": 28, "S": 25}}, {"branches": 2, "range_cm-1": [105, 109], "kinetic_energy_percent": {"I": 91}}, {"branches": 1, "range_cm-1": [118, 120], "kinetic_energy_percent": {"I": 98}}, {"branches": 3, "range_cm-1": [127, 131], "kinetic_energy_percent": {"I": 80, "Re": 16}}, {"branches": 3, "range_cm-1": [187, 187], "kinetic_energy_percent": {"Re": 63, "S": 35}}, {"branches": 2, "range_cm-1": [202, 204], "kinetic_energy_percent": {"Re": 91}}, {"branches": 3, "range_cm-1": [218, 218], "kinetic_energy_percent": {"Re": 67, "S": 32}}, {"branches": 3, "range_cm-1": [243, 245], "kinetic_energy_percent": {"Re": 70, "S": 29}}, {"branches": 2, "range_cm-1": [260, 260], "kinetic_energy_percent": {"S": 100}}, {"branches": 10, "range_cm-1": [277, 286], "kinetic_energy_percent": {"S": 63, "Re": 37}}, {"branches": 2, "range_cm-1": [293, 293], "kinetic_energy_percent": {"S": 100}}, {"branches": 3, "range_cm-1": [310, 310], "kinetic_energy_percent": {"S": 64, "Re": 36}}, {"branches": 4, "range_cm-1": [392, 393], "kinetic_energy_percent": {"S": 89, "Re": 10}}, {"branches": 3, "range_cm-1": [402, 404], "kinetic_energy_percent": {"S": 89, "Re": 11}}, {"branches": 1, "range_cm-1": [422, 422], "kinetic_energy_percent": {"S": 100}}], "zero_point_energy_meV_per_atom": 29.5, "vibrational_free_energy_meV_per_atom": {"50 K": 27, "100 K": 20, "200 K": -8, "298 K": -46, "600 K": -205, "1000 K": -475}, "vibrational_entropy_J_per_K_mol_atoms": {"50 K": 9.8, "100 K": 19.4, "200 K": 32.7, "298 K": 41.6, "600 K": 58.4, "1000 K": 71.0}, "isochoric_heat_capacity_J_per_K_mol_atoms": {"50 K": 11.3, "100 K": 16.5, "200 K": 21.5, "298 K": 23.2, "600 K": 24.5, "1000 K": 24.8}, "isochoric_specific_heat_at_298_K_J_per_g_K": 0.204, "mean_on_site_force_constant_N_per_m": {"Cs": 22, "Re": 549, "S": 181, "I": 45}, "rms_displacement_along_one_axis_at_298_K_Å": {"Cs": 0.183, "Re": 0.112, "S": 0.13, "I": 0.168}, "rms_displacement_along_one_axis_at_0_K_Å": {"Cs": 0.053, "Re": 0.03, "S": 0.05, "I": 0.05}}, "structure": {"cell": {"a": 15.795}, "sites": [["Cs", "24d", 0, 0.25, 0.25], ["Re", "24e", 0.1159, 0, 0], ["S", "32f", 0.1076, 0.1076, 0.1076], ["I", "8c", 0.25, 0.25, 0.25], ["I", "24e", 0.2928, 0, 0]], "relaxed_in": "r²SCAN+rVV10", "starting_structure": "a measured one from the Crystallography Open Database"}, "ground_state": {"method": "r²SCAN+rVV10", "program": "dft", "energy_above_hull_meV_per_atom": 0, "magnetic_order": "none"}, "notes_on_the_results": {"notes": ["The optical frequencies at Γ are without the shift of the longitudinal modes, which takes none above the highest.", "The zone's boundary is listed only where a wave doubles the cell. The softest mode there has 45% of its kinetic energy on Cs and 43% on I.", "The remaining notes are on the crystal's structure and ground state.", "The ground state's band edges weren't searched for again with spin–orbit coupling, so its gap with that may be too wide."]}, "run_times": {"this_property": ["r²SCAN+rVV10 single point (28 atoms, 16 k-points): 24 s on 4 vCPUs (AMD EPYC).", "r²SCAN+rVV10 single point, 17 runs: from 15 s (28 atoms, 16 k-points) to 46 s (56 atoms, 8 k-points) on 16 vCPUs (AMD EPYC), summing to 8.2 min.", "r²SCAN DFPT permittivity and Born charges with their ground state (28 atoms, 16 k-points, further k-points of its own for the field's response): 27 s on 16 vCPUs (AMD EPYC).", "phonopy, phonon spectrum and thermal properties from given force constants (28 atoms): 3 s on 4 vCPUs (AMD EPYC).", "phonopy, phonon density of states from given force constants (28 atoms): 2 s on 4 vCPUs (AMD EPYC).", "phonopy, phonon dispersion from given force constants (28 atoms): 2 s on 4 vCPUs (AMD EPYC).", "Together these used 2.3 vCPU-hours."]}}